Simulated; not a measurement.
{"formula": "Mg3(BO3)2", "space_group": "Pnnm", "property": "electric field gradients and quadrupole couplings", "method": {"name": "r²SCAN", "program": "dft", "known_error": "In our tests on 74 crystals, 83 quadrupole couplings of various elements lay typically 10% from the measured ones, and within 25% four times in five, though small ones can be far off."}, "notes": ["The gradients are for atoms at rest. Vzz is the tensor's principal value of largest size. A coupling is the size of eQVzz/h, for the isotope's tabulated quadrupole moment Q (Stone, IAEA, INDC(NDS)-0833, 2021). A site's number counts its element's sites in the structure's order.", "The remaining notes are on the crystal's structure and ground state.", "The gap in r²SCAN is typically 20 to 30% too narrow, by our tests."], "caution": "Some of these results are doubtful; see the notes after them.", "structure": {"cell": {"a": 4.499, "b": 5.39, "c": 8.41}, "sites": [["Mg", "2a", 0, 0, 0], ["Mg", "4f", 0, 0.5, 0.1867], ["B", "4g", 0.4539, 0.2555, 0], ["O", "4g", 0.2508, 0.6793, 0], ["O", "8h", 0.2019, 0.7044, 0.3609]], "relaxed_in": "r²SCAN", "starting_structure": "a measured one from the Crystallography Open Database"}, "values": {"sites": {"Mg1": {"Vzz_1e21_V_per_m2": -1.28, "asymmetry": 0.95, "isotope": "25Mg", "quadrupole_coupling_size_MHz": 6.16, "highest_NQR_line_MHz": 1.64}, "Mg2": {"Vzz_1e21_V_per_m2": 0.75, "asymmetry": 0.5, "isotope": "25Mg", "quadrupole_coupling_size_MHz": 3.63, "highest_NQR_line_MHz": 1.04}, "B": {"Vzz_1e21_V_per_m2": 2.92, "asymmetry": 0.03, "Vzz_axis": "at 87° to its shortest bond (to O)", "isotope": "11B", "quadrupole_coupling_size_MHz": 2.87, "highest_NQR_line_MHz": 1.43}, "O1": {"Vzz_1e21_V_per_m2": -6.41, "asymmetry": 0.83, "isotope": "17O", "quadrupole_coupling_size_MHz": 3.97, "highest_NQR_line_MHz": 1.08}, "O2": {"Vzz_1e21_V_per_m2": -5.69, "asymmetry": 0.92, "isotope": "17O", "quadrupole_coupling_size_MHz": 3.52, "highest_NQR_line_MHz": 0.944}}}, "ground_state": {"method": "r²SCAN", "program": "dft", "energy_above_hull_meV_per_atom": 0, "magnetic_order": "none"}, "notes_on_the_results": {"notes": ["By Löwdin's projections, B's p orbital along the axis of Vzz holds 0.54 electrons, and the two across it 0.66 each on average. These counts move charge from anions to cations, so they compare only between sites with like neighbours, and to about 0.03 electron. So small an imbalance says little about the gradient.", "Where the asymmetry is near 1, Vzz's sign and axis say little."]}, "run_times": {"this_property": ["r²SCAN single point with electric field gradients (22 atoms, 180 k-points): 6 s on 4 vCPUs (AMD EPYC).", "r²SCAN single point (22 atoms, 180 k-points): 11 s on 4 vCPUs (AMD EPYC).", "Together these used 68 vCPU-seconds."]}}